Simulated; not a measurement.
{"formula": "CaV2Al4", "space_group": "I4/mmm", "property": "magnetocrystalline anisotropy and orbital moments", "method": {"name": "r²SCAN with spin–orbit coupling, in the projected form, by second variation, summed by tetrahedra", "program": "dft", "known_error": "On 20 ferromagnetic metals in our tests, given their measured structures and orders, it had the measured easy direction for 16 and the anisotropy constant within a factor of two for 10, but another order can reverse its sign. r²SCAN has no unique form for spins that can tilt. On 60 random magnets with small cells, in the DFT code but with smearing, older PAW data and coarser k-meshes, the spin–orbit part in its multicollinear form, which we trust less, differed from the projected form's by a median of 21%, and had the other sign for 6. In the projected form, second variation came within 10% of self-consistent runs for 56 of the 58 of those that had both."}, "notes": ["The anisotropy is for 0 K, and includes the dipolar energy. We haven't tested the orbital moments against measurements.", "The remaining notes are on the crystal's structure and ground state.", "r²SCAN can give a metal moments that are too large, or that the real one lacks, and can choose the wrong order."], "structure": {"cell": {"a": 6.802, "c": 5.308}, "sites": [["Ca", "2a", 0, 0, 0], ["V", "4d", 0, 0.5, 0.25], ["Al", "8h", 0.3018, 0.3018, 0]], "relaxed_in": "r²SCAN", "starting_structure": "a calculated one from the Alexandria database"}, "values": {"anisotropy_constant_MJ_per_m3": -0.12, "anisotropy_energy_meV_per_magnetic_atom": -0.048, "easy_plane_at_right_angles_to": "c", "direction_is_clear_of_the_k_point_error": true, "orbital_moments_μB": {"spins along c": {"V": -0.019}, "spins along a": {"V": -0.016}}}, "ground_state": {"method": "r²SCAN", "program": "dft", "energy_above_hull_meV_per_atom": null, "magnetic_order": "antiferromagnetic"}, "notes_on_the_results": {"notes": ["In the calculated order, spins are opposed in all of the V–V pairs at 2.65 Å. The real crystal's pattern can be another.", "Spin–orbit coupling is added to the collinear state by second variation. In r²SCAN the spin moments within atomic spheres are V ±2.00 μB.", "The spins lie in the plane at right angles to c. Along c they cost 0.048 meV per magnetic atom more, so K = −0.124 MJ/m³, to within about 0.003 from the k-points and how they are summed.", "In meV per magnetic atom, the energy along a less that along c is made of −0.002 from spin–orbit coupling in second variation with smearing, +0.001 from removing the smearing and −0.046 from the dipolar fields between the atoms (without a sample's shape). Half the change in each element's spin–orbit energy is Ca −0.004, V +0.002, Al +0.000. That splits what two elements cause together equally between them, and would add up to the first part if second order were exact.", "Orbital moments are means over a site's atoms, projected on orthogonalised (Löwdin) atomic orbitals, in second variation, and positive where parallel to the atom's spin.", "The dipolar part is summed over the spin density of the run without spin–orbit coupling. It leaves out each atom's field on itself, taking an atom to be all the points that lie nearest to it. With touching spheres as the atoms, it would be −0.051 meV per magnetic atom, in place of −0.046.", "In its projected form, r²SCAN sees the spin density only along the direction that is being tested, so a tilt of the spins away from that direction has no exchange field.", "The finest k-mesh has 1,792 points. The directions' energies are summed on it by tetrahedra, which have no smearing but converge more slowly with the k-mesh. The density, the spin and orbital moments and the elements' shares have a Gaussian smearing of 0.1 eV. The PAW data and the cutoff, of 429 eV, are the defaults of the DFT code.", "The remaining notes are on the crystal's structure and ground state.", "The energy above the hull isn't given."]}, "run_times": {"this_property": ["r²SCAN single point (14 atoms, 224 k-points, spin-polarised): 24 s on 4 vCPUs (Intel Xeon).", "NumPy and SciPy, dipolar sum over the spin density: 8 s on 4 vCPUs (Intel Xeon).", "r²SCAN single point with force-theorem magnetic anisotropy, continued from the converged state (14 atoms, 224 k-points, 1,792-point k-mesh for the non-self-consistent bands, spin-polarised): 6.9 min on 4 vCPUs (Intel Xeon).", "Together these used 30 vCPU-minutes."]}}